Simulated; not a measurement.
{"formula": "AgCrO4", "space_group": "P2_1/c", "property": "band gap", "method": {"name": "HSE06, without phonons or spin–orbit coupling", "program": "dft", "known_error": "We have no test on such magnets, and in our tests on 44 magnetic insulators of 3d metals HSE06 missed the measured gap by 0.7 eV on average."}, "notes": ["HSE06's band edges were sought on its k-mesh, at points where the ground state's bands lie at or near their edges, and where its own levels pointed to a narrower gap. So a place that symmetry doesn't fix is usually taken from those bands, and is only rough.", "Coordinates of k are in the reciprocal axes of the conventional cell.", "The remaining notes are on the crystal's structure and ground state.", "r²SCAN can choose the wrong magnetic order, or give one to a crystal that really has none."], "caution": "The crystal's structure or ground state is in some doubt; see the notes after the results.", "structure": {"cell": {"a": 5.336, "b": 8.566, "c": 8.67, "beta": 120.44}, "sites": [["Ag", "4e", 0.0489, 0.0029, 0.3215], ["Cr", "4e", 0.3482, 0.7048, 0.6137], ["O", "4e", 0.185, 0.6136, 0.0711], ["O", "4e", 0.165, 0.5938, 0.4404], ["O", "4e", 0.3228, 0.2252, 0.8415], ["O", "4e", 0.3497, 0.6289, 0.7883]], "relaxed_in": "r²SCAN", "starting_structure": "a calculated one from the Materials Project"}, "values": {"band_gap_eV": 1.66, "gap_type": "indirect", "valence_top_at": "near k = (0.45, 0, −0.77)", "conduction_bottom_at": "Γ", "least_direct_gap_eV": 1.7, "least_direct_gap_at": "zone-boundary point k = (0.5, 0, 0)", "sizes_of_the_largest_moments_within_atomic_spheres_μB": {"Ag": 0.5}}, "ground_state": {"method": "r²SCAN", "program": "dft", "energy_above_hull_meV_per_atom": 61, "band_gap_eV": 0.42, "magnetic_order": "antiferromagnetic"}, "notes_on_the_results": {"notes": ["The remaining notes are on the crystal's structure and ground state.", "The crystal's relaxation moved far from the starting structure.", "Another structure of this formula, one from the Materials Project in space group Cmcm, lies 7 meV per atom below the crystal."]}, "run_times": {"this_property": ["HSE06 single point with band energies (24 atoms, 24 k-points, bands at 6 k-points, spin-polarised): 1.9 min on 16 vCPUs (Intel Xeon)."]}}